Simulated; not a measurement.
{"series": "Capture at the (0/-1) level of N_i in monoclinic HfO₂, alone and with a neighbouring defect", "what_changes": "the neighbour", "about": "These values are gathered from the members' own records, and the series may have further members that aren't given here. A pair of members is compared in the methods that have both. The methods disagree on it if two put it in opposite orders, each by more than any stated margin, and it's otherwise too close to tell if one is within that margin. Signs are counted likewise. A percentage is null where the mean size is within the margin. Agreement between methods doesn't show that they're right.", "quantities": [{"quantity": "the level above the valence band, in eV", "methods_and_checks": ["DFT, in supercells of 120 to 224 sites, with the screened hybrid HSE06, r²SCAN with 1/ε∞ of exact exchange (DD-r²SCAN), the middle-range hybrid HISS and plain r²SCAN. Each has its own band edges and its own curves, along the line between the two charges' minima. A small v is a vacancy. HSE06's levels passed their lab check, missing 55 measured ones, mostly in Si, Ge and GaN, by 0.13 eV on average (10% of the gap), while HISS's and r²SCAN's failed it. HSE06's differences within a host missed by 0.14 eV, nearly their own mean size, its only three in oxides were about 0.4 eV too shallow, and no gate oxide or silicon nitride was checked."], "members": [{"member": "N_i", "HSE06": 2.59, "DD-r²SCAN": 3.11, "HISS": 3.23, "r²SCAN": 1.85}, {"member": "H_i–N_i", "note": "-1 is never the stable charge. Its own record has further notes.", "HSE06": 3.87, "DD-r²SCAN": 4.2, "HISS": 4.52, "r²SCAN": 2.89}, {"member": "N_i–N_i", "note": "Its own record has further notes.", "HSE06": 3.35, "DD-r²SCAN": 3.76, "HISS": 3.91, "r²SCAN": 2.59}, {"member": "Ti_Hf–N_i", "note": "0 is never the stable charge.", "HSE06": 2.55, "DD-r²SCAN": 3.02, "HISS": 3.14, "r²SCAN": 1.8}, {"member": "Zr_Hf–N_i", "note": "0 is never the stable charge.", "HSE06": 2.5, "DD-r²SCAN": 3.02, "HISS": 3.14, "r²SCAN": 1.76}, {"member": "Nb_Hf–N_i", "note": "-1 is never the stable charge.", "HSE06": 4.06, "DD-r²SCAN": 4.41, "HISS": 4.46, "r²SCAN": 3.4}, {"member": "Ta_Hf–N_i", "note": "-1 is never the stable charge. Its own record has further notes.", "HSE06": 4.15, "DD-r²SCAN": 4.46, "HISS": 4.77, "r²SCAN": 3.16}], "agreement": {"margin": 0.03, "all methods": {"on_each_member's_sign": {"agree": 7, "disagree": 0}, "on_each_pair's_order": {"agree": 18, "disagree": 2, "too_close_to_tell": 1}}, "DD-r²SCAN against HSE06": {"on_each_member's_sign": {"agree": 7, "disagree": 0}, "on_each_pair's_order": {"agree": 20, "disagree": 0, "too_close_to_tell": 1}, "mean_difference": 0.416, "mean_absolute_difference_as_percent_of_the_mean_size": 12.6, "mean_absolute_difference_in_changes_between_members_as_percent_of_their_mean_size": 12.2}, "HISS against HSE06": {"on_each_member's_sign": {"agree": 7, "disagree": 0}, "on_each_pair's_order": {"agree": 19, "disagree": 1, "too_close_to_tell": 1}, "mean_difference": 0.586, "mean_absolute_difference_as_percent_of_the_mean_size": 17.8, "mean_absolute_difference_in_changes_between_members_as_percent_of_their_mean_size": 10.4}, "r²SCAN against HSE06": {"on_each_member's_sign": {"agree": 7, "disagree": 0}, "on_each_pair's_order": {"agree": 20, "disagree": 1}, "mean_difference": -0.803, "mean_absolute_difference_as_percent_of_the_mean_size": 24.4, "mean_absolute_difference_in_changes_between_members_as_percent_of_their_mean_size": 16.1}}}, {"quantity": "the mean of the two charges' relaxation energies, in eV", "methods_and_checks": ["DFT, in supercells of 120 to 224 sites, with the screened hybrid HSE06, r²SCAN with 1/ε∞ of exact exchange (DD-r²SCAN), the middle-range hybrid HISS and plain r²SCAN. Each has its own band edges and its own curves, along the line between the two charges' minima. A small v is a vacancy. These missed their lab check: 20 in HSE06, mostly in GaN, were too large by 0.17 eV on average (53% of their mean), as an offset and not a factor, though changes within a host were good to 28%."], "members": [{"member": "N_i", "HSE06": 1.66, "DD-r²SCAN": 1.74, "HISS": 1.82, "r²SCAN": 1.52}, {"member": "H_i–N_i", "note": "-1 is never the stable charge. Its own record has further notes. HSE06's, DD-r²SCAN's, HISS's and r²SCAN's rest on an extended curve.", "HSE06": 3.2, "DD-r²SCAN": 3.38, "HISS": 3.66, "r²SCAN": 2.81}, {"member": "N_i–N_i", "note": "Its own record has further notes.", "HSE06": 1.65, "DD-r²SCAN": 1.69, "HISS": 1.79, "r²SCAN": 1.52}, {"member": "Ti_Hf–N_i", "note": "0 is never the stable charge.", "HSE06": 1.52, "DD-r²SCAN": 1.57, "HISS": 1.62}, {"member": "Zr_Hf–N_i", "note": "0 is never the stable charge.", "HSE06": 1.65, "DD-r²SCAN": 1.74, "HISS": 1.81, "r²SCAN": 1.49}, {"member": "Nb_Hf–N_i", "note": "-1 is never the stable charge.", "HSE06": 0.86, "DD-r²SCAN": 0.89, "HISS": 0.93, "r²SCAN": 0.79}, {"member": "Ta_Hf–N_i", "note": "-1 is never the stable charge. Its own record has further notes. r²SCAN's rests on an extended curve.", "HSE06": 2.26, "DD-r²SCAN": 2.36, "HISS": 2.42}]}, {"quantity": "the classical barrier to capturing an electron, in eV, where the level is in the gap and the curves give one under 2.5", "methods_and_checks": ["DFT, in supercells of 120 to 224 sites, with the screened hybrid HSE06, r²SCAN with 1/ε∞ of exact exchange (DD-r²SCAN), the middle-range hybrid HISS and plain r²SCAN. Each has its own band edges and its own curves, along the line between the two charges' minima. A small v is a vacancy. These missed their lab check: half of 16 in HSE06 were 0.12 to 2.3 eV where the measured activation energy is under 0.09, so a high one doesn't show that the real capture is slow."], "members": [{"member": "N_i"}, {"member": "H_i–N_i", "note": "-1 is never the stable charge. Its own record has further notes. HSE06's, DD-r²SCAN's, HISS's and r²SCAN's rest on an extended curve."}, {"member": "N_i–N_i", "note": "Its own record has further notes. HSE06's is not found, as the level stops moving."}, {"member": "Ti_Hf–N_i", "note": "0 is never the stable charge."}, {"member": "Zr_Hf–N_i", "note": "0 is never the stable charge."}, {"member": "Nb_Hf–N_i", "note": "-1 is never the stable charge.", "r²SCAN": 0.05}, {"member": "Ta_Hf–N_i", "note": "-1 is never the stable charge. Its own record has further notes. HSE06's, DD-r²SCAN's, HISS's and r²SCAN's rest on an extended curve."}]}, {"quantity": "the classical barrier to capturing a hole, in eV, where the level is in the gap and the curves give one under 2.5", "methods_and_checks": ["DFT, in supercells of 120 to 224 sites, with the screened hybrid HSE06, r²SCAN with 1/ε∞ of exact exchange (DD-r²SCAN), the middle-range hybrid HISS and plain r²SCAN. Each has its own band edges and its own curves, along the line between the two charges' minima. A small v is a vacancy. These missed their lab check: half of 16 in HSE06 were 0.12 to 2.3 eV where the measured activation energy is under 0.09, so a high one doesn't show that the real capture is slow."], "members": [{"member": "N_i", "note": "r²SCAN's rests on an extended curve.", "r²SCAN": 0.08}, {"member": "H_i–N_i", "note": "-1 is never the stable charge. Its own record has further notes.", "r²SCAN": 0.05}, {"member": "N_i–N_i", "note": "Its own record has further notes."}, {"member": "Ti_Hf–N_i", "note": "0 is never the stable charge. DD-r²SCAN's and r²SCAN's rest on an extended curve.", "r²SCAN": 0.06}, {"member": "Zr_Hf–N_i", "note": "0 is never the stable charge. DD-r²SCAN's and r²SCAN's rest on an extended curve.", "r²SCAN": 0.06}, {"member": "Nb_Hf–N_i", "note": "-1 is never the stable charge. HSE06's is over 2.5."}, {"member": "Ta_Hf–N_i", "note": "-1 is never the stable charge. Its own record has further notes.", "r²SCAN": 0.08}]}]}